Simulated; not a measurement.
{"formula": "MgPd4Ga2Al", "space_group": "R-3m", "property": "orbital make-up of the electronic states", "method": {"name": "r²SCAN, with Löwdin's projections of the states", "program": "our DFT code", "known_error": "In our tests on 61 crystals, our DFT code and VASP agreed within 0.05 eV on a centre and 1 point on a share nine times in ten, but another choice of orbitals often changes a share by 10 to 60% of itself, and typically moves a centre by 0.1 eV, or by 0.3 for an early metal's d and 0.7 for a metal's p."}, "notes": ["Our DFT code projects the states on free atoms' orbitals, made orthogonal by Löwdin's method, and our own script averages over energy, so counts and shares are approximate.", "A shell's centre is the mean energy of the middle 80% of its filled states, over all its element's atoms, and its marks are the means around their 10% and 90% points. Its count includes its share of the bonds, so a formally empty shell has one too.", "Energies are from the Fermi level, and states are counted down to −12 eV, or −17 for Ga 4s, Ga 4p and Al 3p. A shell may have gaps between its marks, so its centre is a mean and needn't be a level. Weight in a distant band can pull a mark far out, and the centre too.", "Densities of states are of both spins, and are converged to about 5%, except beside narrow peaks and in dips. Those at the Fermi level are averaged over about 0.1 eV, so beside a steep edge they take in its tail.", "The rest of the states lies in shells that aren't named, such as most elements' outer s, or in no orbital, as between the atoms. Most metals' empty p shells aren't projected on, so their neighbours' counts and shares take in part of that weight."], "structure": {"cell": {"a": 4.354, "c": 21.422}, "sites": [["Mg", "3a", 0, 0, 0], ["Pd", "6c", 0, 0, 0.1293], ["Pd", "6c", 0, 0, 0.3814], ["Ga", "6c", 0, 0, 0.2531], ["Al", "3b", 0, 0, 0.5]], "relaxed_in": "r²SCAN", "starting_structure": "a calculated one from the Alexandria database"}, "values": {"filled_shells": {"Pd 4d": {"electrons_per_atom": 9.4, "centre_eV": -3.73, "lower_mark_eV": -5.5, "upper_mark_eV": -2.2}, "Ga 4s": {"electrons_per_atom": 1.1, "centre_eV": -7.49, "lower_mark_eV": -9.4, "upper_mark_eV": -2.3}, "Ga 4p": {"electrons_per_atom": 2.4, "centre_eV": -3.8, "lower_mark_eV": -6.9, "upper_mark_eV": -0.5}, "Al 3p": {"electrons_per_atom": 2.1, "centre_eV": -4.39, "lower_mark_eV": -8.5, "upper_mark_eV": -0.7}}, "states_at_the_fermi_level_per_eV_per_atom": 0.3, "mean_states_per_eV_per_atom_in_ranges_from_the_fermi_level": {"−1.5 to 0 eV": 0.35, "−0.3 to 0 eV": 0.32, "0 to 0.3 eV": 0.31, "0 to 1.5 eV": 0.27}, "shares_at_the_fermi_level_percent": {"Pd 4d": 35, "Ga 4p": 31, "Al 3p": 10, "Ga 4s": 7, "the rest": 17}, "states_at_the_fermi_level_per_eV_per_atom_of_its_element": {"Pd 4d": 0.21, "Ga 4s": 0.088, "Ga 4p": 0.37, "Al 3p": 0.25}}, "ground_state": {"method": "r²SCAN", "program": "our DFT code", "energy_above_hull_meV_per_atom": 19, "magnetic_order": "none"}, "notes_on_the_results": {"notes": ["Within 1.5 eV of the Fermi level the density of states, per eV and atom and averaged over about 0.1 eV, is highest (0.60) at −0.85 eV. It stays above half of that from −1.03 to −0.12 eV. Within 1.5 eV of the Fermi level it is lowest (0.15) at −1.45 eV."]}, "run_times": {"this_property": ["Our DFT code, r²SCAN single point with density of states (8 atoms, 10×10×10 k-mesh, 18×18×18 k-mesh for the density of states): 26 s on 16 vCPUs (AMD EPYC)."]}}